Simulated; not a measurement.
{"formula": "Mg2HfO4", "space_group": "Fd-3m", "property": "lattice thermal conductivity", "of": {"temperature_K": 300}, "method": {"name": "the phonons' Boltzmann equation with three-phonon, four-phonon and isotope scattering, and wave-like tunnelling between branches, on forces from r²SCAN", "program": "The DFT code, phono3py 4.13 and FourPhonon 1.3, with our own scripts for the force constants", "known_error": "In our test of r²SCAN near 300 K on 44 crystals that are bonded in three dimensions, it lay typically 13% above single crystals' measured values and 50% above polycrystals', and one in ten was off by a factor of 2."}, "notes": ["The conductivity is a mean over directions, for the perfect lattice as it is at 0 K, whether or not that survives to this temperature.", "The force constants were fitted to the forces in 44 randomly displaced supercells, with Born charges found by perturbation theory with r²SCAN.", "The strongest bonds set the cubic forces' share, which says little of a loosely held atom.", "The carriers' medians are weighted by the heat that each mode carries, and that of the free path needn't be the product of the other two. These medians follow whichever modes still carry the heat, so more scattering can raise them.", "Branches are counted from the lowest at each wavevector.", "The phonons' mesh has 729 wavevectors, and a listed mode's share of the heat is that of all its equivalent wavevectors together. The modes nearest Γ also stand for the longer waves that the mesh misses, so their shares, and those of the lowest frequencies, depend on the mesh.", "Tunnelling between branches is in the conductivity, and is left out of the shares of the heat and of the medians.", "The crystal is taken as perfectly ordered, and any mixing of its elements on one kind of site, as in a solid solution, would usually lower the conductivity, and greatly if their masses differ widely.", "Wavevectors q are in the reciprocal axes of the conventional cell.", "The values leave out spin–orbit coupling.", "The remaining notes are on the crystal's structure and ground state.", "The gap in r²SCAN is typically 20 to 30% too narrow, by our tests."], "structure": {"origin_choice": 2, "cell": {"a": 8.603}, "sites": [["Mg", "16c", 0, 0, 0], ["Hf", "8b", 0.375, 0.375, 0.375], ["O", "32e", 0.2433, 0.2433, 0.2433]], "relaxed_in": "r²SCAN", "starting_structure": "a calculated one from the Open Quantum Materials Database"}, "values": {"conductivity_W_per_m_K": 20, "isotopically_pure_conductivity_W_per_m_K": 20, "conductivity_in_100_nm_grains_W_per_m_K": 9.2, "frequency_below_which_heat_is_carried_in_100_nm_grains_cm-1": {"50%": 97, "90%": 312}, "percent_of_heat_by_the_lowest_three_branches_in_100_nm_grains": 58, "lattice_thermal_diffusivity_mm2_per_s": 7.2, "isochoric_heat_capacity_MJ_per_m3_K": 2.74, "heat_carriers": {"median_free_path_nm": 150, "median_speed_km_per_s": 3.7, "median_lifetime_ps": 33, "percent_of_heat_capacity_that_carries_half_the_heat": 0.54}, "frequency_below_which_heat_is_carried_cm-1": {"50%": 65, "90%": 248}, "percent_of_heat_by_frequency_cm-1": {"0 to 50": 28, "50 to 100": 49, "100 to 150": 8, "150 to 200": 1, "200 to 250": 5, "250 to 300": 4, "300 to 350": 2, "over 350": 3}, "percent_of_heat_by_branch": {"1": 20, "2": 36, "3": 24, "4": 1, "5": 2, "6": 2, "7 to 42": 15}, "modes_that_carry_the_most_heat": [{"branch": 3, "at": "q = (1/9, 1/9, 1/9)", "equivalent_wavevectors": 8, "frequency_cm-1": 51, "speed_km_per_s": 6.6, "lifetime_ps": 110, "percent_of_heat": 12.7}, {"branch": 2, "at": "q = (2/9, 2/9, 0)", "equivalent_wavevectors": 12, "frequency_cm-1": 48, "speed_km_per_s": 3.9, "lifetime_ps": 150, "percent_of_heat": 7.0}, {"branch": 1, "at": "q = (2/9, 0, 0)", "equivalent_wavevectors": 6, "frequency_cm-1": 34, "speed_km_per_s": 3.9, "lifetime_ps": 230, "percent_of_heat": 6.6}, {"branch": 2, "at": "q = (2/9, 0, 0)", "equivalent_wavevectors": 6, "frequency_cm-1": 34, "speed_km_per_s": 3.9, "lifetime_ps": 230, "percent_of_heat": 6.6}, {"branch": 2, "at": "q = (1/3, 1/9, 1/9)", "equivalent_wavevectors": 24, "frequency_cm-1": 53, "speed_km_per_s": 3.6, "lifetime_ps": 66, "percent_of_heat": 4.8}, {"branch": 2, "at": "q = (4/9, 2/9, 0)", "equivalent_wavevectors": 24, "frequency_cm-1": 74, "speed_km_per_s": 3.5, "lifetime_ps": 53, "percent_of_heat": 3.4}, {"branch": 3, "at": "q = (2/9, 2/9, 0)", "equivalent_wavevectors": 12, "frequency_cm-1": 78, "speed_km_per_s": 5.9, "lifetime_ps": 27, "percent_of_heat": 3.0}, {"branch": 3, "at": "q = (1/3, 1/9, 1/9)", "equivalent_wavevectors": 24, "frequency_cm-1": 88, "speed_km_per_s": 5.6, "lifetime_ps": 15, "percent_of_heat": 2.8}], "heat_capacity_weighted_anharmonic_linewidth_percent_of_frequency": 1.5, "cubic_forces_at_classical_thermal_displacements_percent_of_harmonic": 16, "four_phonon_percent_of_heat_carrying_phonons_scattering": 3, "tunnelling_percent_of_conductivity": 4}, "ground_state": {"method": "r²SCAN", "program": "dft", "energy_above_hull_meV_per_atom": 78, "magnetic_order": "none"}, "notes_on_the_results": {"notes": ["The conductivity would be 3% higher without four-phonon scattering, and 1% lower in the relaxation-time approximation.", "Our own correction for the longest sound waves, which phono3py's mesh samples poorly, gives 15% of the conductivity.", "The grains' walls are taken to scatter every phonon. The conductivity in grains includes 0.80 W/(m K) of tunnelling, which was calculated again with the walls' scattering added to the modes' widths.", "Tunnelling isn't calculated again for the mean values without four-phonon scattering and with one isotope of each element, but is held at 0.84 W/(m K).", "By the fitted force constants, the lowest optical mode at Γ is 124 cm⁻¹, with 88% of its kinetic energy on Hf and 12% on O; and the lowest mode of the waves that double the cell, at L, is 89 cm⁻¹, moving the atoms mostly across the wavevector, with 84% of its kinetic energy on Hf and 11% on O. A mode can be low because its atoms are heavy, so these shares needn't show which atom is held most loosely.", "A separate calculation of its harmonic spectrum, by frozen waves, found no imaginary mode at its own wavevectors."]}, "run_times": {"this_property": ["Drawing of randomly displaced supercells: 1 s on 4 vCPUs (AMD EPYC).", "r²SCAN single point, 30 runs: from 11 s (42 atoms, 4 k-points) to 30 s (42 atoms, 12 k-points) on 4 vCPUs, summing to 9.8 min.", "r²SCAN single point, 18 runs: from 7 s (56 atoms, 2×2×2 k-mesh) to 16 s (70 atoms, 12 k-points) on 16 vCPUs (AMD EPYC), summing to 3.2 min.", "r²SCAN DFPT permittivity and Born charges with their ground state (14 atoms, 4×4×4 k-mesh, further k-points of its own for the field's response): 15 s on 4 vCPUs (AMD EPYC).", "phono3py and FourPhonon, phonon Boltzmann transport with three-phonon scattering and randomly sampled four-phonon processes, after a fit of force constants to given forces (14 atoms, 729 three-phonon q-points): 2.0 min on 16 vCPUs (AMD EPYC).", "Together these used 2.1 vCPU-hours."]}}